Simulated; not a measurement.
{"formula": "Ag2Al2TeSe3", "space_group": "C2", "property": "point defect", "of": {"defect": "Te vacancy"}, "method": {"name": "DD-RSH-CAM supercell at one k-point, with the atoms held where r²SCAN+rVV10 left them after a search in PBEsol, and corrected for its size", "program": "VASP 6.6.1, with our DFT code for the band gap and the permittivities, and pydefect 0.10.1 for the correction", "known_error": "Seven anion vacancies' levels were 0.2 eV from measured ones on average."}, "notes": ["Charges from +2 to −4 were calculated, in a supercell of 48 atoms whose images lie 11.1 Å apart. There, at one mean-value k-point, away from Γ, VASP relaxed 21 defect structures with PBEsol, and then, with r²SCAN+rVV10, the best at each charge that the defect held. A relaxation stops, often at its first step in the second functional, once it is predicted to gain under 4 meV more in the first or 8 meV in the second, and that gain is counted. One that runs out of steps may have up to 50 meV left. The size correction (after Kumagai and Oba) uses a static permittivity of 8.4 to 8.9 by axis.", "Only the nearest neighbours are listed, so longer bonds may be left out.", "The remaining notes are on the crystal's structure and ground state.", "r²SCAN+rVV10 puts Cu's and Ag's filled d levels too high, so such a compound's gap is typically 0.6 to 1.1 eV too narrow, and can close."], "structure": {"cell": {"a": 12.573, "b": 6.013, "c": 6.137, "beta": 117.71}, "sites": [["Ag", "4c", 0.133, 0, 0.873], ["Al", "4c", 0.129, 0.5251, 0.3892], ["Te", "2a", 0, 0.2886, 0], ["Se", "2b", 0, 0.7369, 0.5], ["Se", "4c", 0.2495, 0.2697, 0.7107]], "relaxed_in": "r²SCAN+rVV10", "starting_structure": "a calculated one from the Open Quantum Materials Database"}, "values": {"host_band_gap_eV": 2.71, "stable_charges": [2, 0, -1, -2], "transition_levels": [{"charges": "+2/0", "above_valence_band_eV": 1.16, "below_conduction_band_eV": 1.55}, {"charges": "0/-1", "above_valence_band_eV": 1.8, "below_conduction_band_eV": 0.91}, {"charges": "-1/-2", "above_valence_band_eV": 2.38, "below_conduction_band_eV": 0.33}]}, "ground_state": {"method": "r²SCAN+rVV10", "program": "our DFT code", "energy_above_hull_meV_per_atom": 29, "magnetic_order": "none"}, "notes_on_the_results": {"notes": ["VASP then ran DD-RSH-CAM on five of the defect's structures and on the perfect cell, with the atoms held. Those are the states that were stable in r²SCAN or might become so, and the hybrid hasn't tested any other charge. The valence-band top is the perfect cell's highest level, moved by r²SCAN's step from its k-point to the true top, and the gap of 2.7 eV is DD-RSH-CAM's by our DFT code. These values leave out spin–orbit coupling, which narrows the ground state's gap by 0.06 eV. DD-RSH-CAM's share of exact exchange falls from 100% at short range to 15% at long range, which is the inverse of the crystal's electronic permittivity, and is half way between at 0.4 Å.", "As the Fermi level rises through the gap, the defect's charge goes from +2 to 0, then −1, then −2. (+2/0) lies 1.16 eV above the valence-band top and 1.55 eV below the conduction-band bottom. It takes more than one electron at once (negative U), and there the charge +1 lies 0.70 eV higher. (0/−1) lies 1.80 eV above the valence-band top and 0.91 eV below the conduction-band bottom. (−1/−2) lies 2.38 eV above the valence-band top and 0.33 eV below the conduction-band bottom.", "Counting from the valence-band top, the study from r²SCAN+rVV10's energies, in HSE06's gap of 2.2 eV, has (+2/0) at 0.58 eV; (0/−1) at 1.53 eV; (−1/−2) at 2.06 eV. That puts (+2/0) 1.61 eV, (0/−1) 0.67 eV and (−1/−2) 0.14 eV below HSE06's conduction-band bottom.", "At a charge of +2, one Al atom nearby moves 1.0 Å away from the site, and then has 3 Se at 2.33 to 2.36 Å, while one other Al atom moves 0.9 Å away from the site. At a charge of 0, one Ag atom nearby moves 1.9 Å towards the site, and then has 2 Ag at 2.68 to 3.14 Å, 1 Se at 2.72 Å and 2 Al at 2.74 to 2.82 Å, while one other Ag atom moves 1.8 Å towards the site. At a charge of −1, with one unpaired electron and 61% of the atoms' spin on two Al, two Ag and one Se, one Ag atom nearby moves 2.0 Å towards the site, and then has 2 Al at 2.58 to 2.77 Å, 2 Ag at 2.74 to 3.20 Å and 1 Se at 2.89 Å, while one other Ag atom moves 1.6 Å towards the site. At a charge of −2, one Ag atom nearby moves 2.0 Å towards the site, and then has 2 Al at 2.47 to 2.74 Å and 2 Ag at 2.78 to 3.18 Å, while one other Ag atom moves 1.6 Å towards the site."]}, "run_times": {"this_property": ["Our DFT code, r²SCAN DFPT permittivity and Born charges with their ground state (8 atoms, 75 k-points, 7×7×7 k-mesh for the density and further k-points of its own for the field's response): 63 s on 16 vCPUs (AMD EPYC).", "Our DFT code, RPA@r²SCAN dielectric matrix at one q-point with its ground state (8 atoms, 4 k-points, 857 empty bands, 150 eV screening cutoff): 17 s on 16 vCPUs (AMD EPYC).", "Our DFT code, DD-RSH-CAM single point (8 atoms, 50 k-points): 81 s on 16 vCPUs (AMD EPYC).", "Our DFT code, DD-RSH-CAM's screened stand-in single point with band energies (8 atoms, 50 k-points, bands at 3 k-points): 1.9 min on 16 vCPUs (AMD EPYC).", "Our DFT code, r²SCAN single point, 2 runs (8 atoms): 8 s (50 k-points) and 30 s (200 k-points) on 4 vCPUs.", "Our DFT code, r²SCAN single point with band energies, 2 runs (8 atoms, 50 k-points): 9 s (bands at 5 k-points) and 18 s (bands at 106 k-points) on 4 vCPUs (AMD EPYC).", "Our DFT code, HSE06 single point with band energies (8 atoms, 50 k-points, bands at 3 k-points): 92 s on 16 vCPUs (AMD EPYC).", "Our DFT code, r²SCAN single point with band energies (8 atoms, 5×5×5 k-mesh, bands at 4 k-points): 18 s on 4 vCPUs (AMD EPYC).", "Our DFT code, r²SCAN DFPT Γ-point phonons, permittivity and Born charges with their ground state (8 atoms, 75 k-points, 7×7×7 k-mesh for the density and further k-points of its own for the field's response): 78 s on 16 vCPUs (AMD EPYC).", "pydefect, finite-size charge corrections, 28 runs: 2 to 4 s each on 4 vCPUs (AMD EPYC), summing to 68 s.", "Its runs, timed or not, include those on the perfect crystal, and the semilocal search for the defect's structures."]}}